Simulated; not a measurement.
{"formula": "HgFeCl14", "space_group": "C2", "property": "effective masses", "method": {"name": "r²SCAN+rVV10 without spin–orbit coupling or phonons, as the bare bands' conductivity masses, averaged over each edge's carriers at 300 K", "program": "The DFT code and BoltzTraP2 26.3.1"}, "notes": ["A carrier's mass is the harmonic mean over directions.", "The distance to the next band is the least at one k-point, among the states within 0.1 eV of the edge.", "The moments are held in their order, which a real crystal may have lost at 300 K. Another order, even of nearly the same energy, can halve or double a heavy mass.", "Values are capped at 50 mₑ. A heavier mass is only rough, and the interpolation's noise can make it far too light.", "The remaining notes are on the crystal's structure and ground state.", "DFT overbinds the Cl₃⁻ ion. In our test of the free ion, Cl⁻ and Cl₂ bind by 1.07 eV in CCSD(T), but by 1.50 in r²SCAN and 1.29 in HSE06. So a crystal that holds it can seem more stable than it is, by about that difference for each ion. In our tests on three salts of Br₃⁻ and I₃⁻, which are measured from the solid halogens, r²SCAN and HSE06 differed by under 0.1 eV, against 0.6 to 0.7 for those of F₃⁻.", "Without a U, the gap in r²SCAN+rVV10 of a compound with moments on an open d shell can be several times too narrow.", "r²SCAN+rVV10 can choose the wrong magnetic order, or give one to a crystal that really has none."], "caution": "Some of these results are doubtful; see the notes after them.", "structure": {"cell": {"a": 12.395, "b": 13.213, "c": 7.401, "beta": 124.59}, "sites": [["Hg", "2a", 0, 0, 0], ["Fe", "2a", 0, 0.5485, 0], ["Cl", "2b", 0, 0.3622, 0.5], ["Cl", "2b", 0, 0.8672, 0.5], ["Cl", "4c", 0.0439, 0.6151, 0.2941], ["Cl", "4c", 0.076, 0.8596, 0.8618], ["Cl", "4c", 0.1809, 0.4792, 0.1084], ["Cl", "4c", 0.1823, 0.241, 0.3214], ["Cl", "4c", 0.202, 0.3616, 0.5636], ["Cl", "4c", 0.1813, 0.1238, 0.098]], "relaxed_in": "r²SCAN+rVV10", "starting_structure": "a calculated one from the Alexandria database"}, "values": {"electron_mass_mₑ": 18, "electron_masses_by_direction_mₑ": {"along a": 12, "along b": 13, "normal to the ab plane": "over 50"}, "electron_density_of_states_mass_mₑ": 7.0, "effective_density_of_conduction_states_at_300_K_per_cm3": 4.6e+20, "distance_to_the_next_conduction_band_of_its_spin_eV": 0.91, "hole_mass_mₑ": 3.4, "hole_masses_by_direction_mₑ": {"at 8° from c": 1.4, "at 8° from the normal to the bc plane": 9.9, "along b": 11}, "hole_density_of_states_mass_mₑ": 4.2, "effective_density_of_valence_states_at_300_K_per_cm3": 2.1e+20, "distance_to_the_next_valence_band_of_its_spin_eV": 0.02}, "ground_state": {"method": "r²SCAN+rVV10", "program": "dft", "energy_above_hull_meV_per_atom": 147, "magnetic_order": "antiferromagnetic"}, "notes_on_the_results": {"notes": ["Electrons: 11.5 mₑ along a, 12.6 along b and 740 normal to the ab plane, with a harmonic mean of 17.8. Their density-of-states mass, with all bands and valleys, is 6.98 mₑ. At the edge's own wavevector, the next band of its spin lies 0.97 eV higher. Among the states within 0.1 eV of the edge, that vertical distance falls to about 0.91 eV.", "The gap of these bands, 0.67 eV, is well under HSE06's, 1.12, but HSE06 can overstate the gaps of such compounds, so either may be the nearer.", "The magnetic cell is twice as large as the crystal's primitive cell. That folds the bands, so the next band can be the same one, brought from another wavevector.", "The remaining notes are on the crystal's structure and ground state.", "The crystal's relaxation moved far from the starting structure.", "Started from a learned potential's guess instead, DFT relaxes the crystal into another form, with space group C2 and 30.15 Å³ per atom, which is 8 meV per atom lower, and which the energy above the hull doesn't count.", "The spins lie 7.4 Å or more apart and hardly couple, so they would be paramagnetic at all but the lowest temperatures."], "on_the_method": {"known_error": "We have no test on magnets or on bands as narrow as its electrons' and holes', whose masses depend strongly on the functional, and whose real carriers often hop as small polarons."}}, "run_times": {"this_property": ["r²SCAN+rVV10 single point with band energies, 8 runs (32 atoms, 45 k-points, spin-polarised): from 92 s (bands at 23 k-points) to 15 min (bands at 160 k-points) on 16 vCPUs (Intel Xeon), summing to 58 min.", "BoltzTraP2, band interpolation and Boltzmann transport (32 atoms, 22 bands, 395 irreducible k-points): 12 s on 4 vCPUs (Intel Xeon).", "Together these used 16 vCPU-hours."]}}